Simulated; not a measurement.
{"formula": "HfAuSi", "space_group": "Pnma", "property": "optical response and colour of a metal", "method": {"name": "r²SCAN", "program": "dft", "known_error": "In our tests on 21 metals, its reflectance near 633 nm missed the measured one by 4 percentage points in the median, but by 19 to 28 in copper, TiN and AuAl₂, and in an earlier test by 38 in VN."}, "notes": ["The spectrum is that of independent particles, without local fields or spin–orbit coupling. The free electrons' damping isn't calculated, but taken as 0.1 eV. The transitions between bands are smeared by 0.1 eV, and their lifetimes, which would smooth peaks and dips, are left out.", "A reflectance is a flat surface's at normal incidence, and the colour is that of its mirror reflection in daylight. They and ε are means over polarisations. The film is free-standing and has that mean ε, and the sunlight is AM1.5G. The sphere is far smaller than the wavelength, and a value for a range is a mean over photon energy.", "r²SCAN puts the filled d bands of Au too high, so any transitions from them begin too low, in a true metal by some tenths of an eV.", "The lowest plasmon is taken as the first energy at which ε₁ rises through zero with an ε₂ under 2, or under 5 if that zero is sharp. The strongest peak of energy loss can lie far higher. Over 8 eV ε₁ often grazes zero, so the plasmon can be many eV wide, and another zero could have counted. Its energy hasn't been tested against measurement."], "values": {"unscreened_plasma_energy_of_free_electrons_eV": 3.2, "least_unscreened_plasma_energy_over_polarisations_eV": 2.88, "polarisation_of_plasmon_and_onset": "along a", "lowest_plasmon_eV": 18.14, "interband_onset_eV": null, "reflectance_percent": {"450 nm": 47, "550 nm": 50, "633 nm": 51, "650 nm": 51}, "permittivity_at_633_nm": {"ε1": 11, "ε2": 22}, "interband_ε2": {"0.5 eV": 50, "0.75 eV": 33, "1 eV": 22, "1.25 eV": 19, "1.5 eV": 16, "2 eV": 23, "3 eV": 16, "5 eV": 12}, "colour_CIELAB": {"L*": 76, "a*": 1, "b*": 3, "C*": 3}, "sunlight_absorbed_by_an_opaque_piece_percent": 49, "daylight_through_a_10_nm_film_percent": 22, "width_of_hyperbolic_range_eV": 0.0, "absorption_of_a_small_sphere_in_water_um2_per_um3": {"400 to 700 nm": 12, "700 to 1350 nm": 5.4}, "mean_interband_ε2_from_800_to_2500_nm": 26}, "structure": {"cell": {"a": 6.646, "b": 4.003, "c": 7.659}, "sites": [["Hf", "4c", 0.0158, 0.25, 0.1814], ["Au", "4c", 0.1691, 0.25, 0.5778], ["Si", "4c", 0.2702, 0.25, 0.8895]], "relaxed_in": "r²SCAN", "starting_structure": "a calculated one from the Alexandria database"}, "ground_state": {"method": "r²SCAN", "program": "dft", "energy_above_hull_meV_per_atom": 33, "magnetic_order": "none"}, "notes_on_the_results": {"notes": ["The free electrons' plasma energy is 3.20 eV (3.7 along a, 2.9 along b and 2.9 along c). The plasmon is given for light polarised along a, where the crystal conducts best. That polarisation's ε₁ first rises through zero at 1.06 eV, but with an ε₂ of 21 that is too damped to count as a plasmon. The lowest zero that is sharp, or has little loss, is the plasmon at 18.14 eV.", "Up to 8 eV, the mean ε₂ of the transitions between bands has a local peak of 23 at 2.0 eV. For light polarised along a, the ε₂ of the transitions between bands is already over 1 at 0.3 eV, the lowest energy that is looked at, so no onset is given. A clear window, in which it stays under 1 just above the plasmon, is looked for only where the plasmon lies under 5 eV.", "At 633 nm, depending on the polarisation, it reflects 50% along a, 50% along b and 54% along c, a contrast of 5 points by the unrounded values.", "The absorption of a small sphere of it in water has no strong, clear peak between 0.5 and 5 eV, but rises to 44 μm² per μm³ by 5 eV. The sphere's plasmon needs ε₁ near −3.5 and a small ε₂.", "From 4.58 eV to 4.86 eV, ε₁ is negative for one polarisation and positive for another, and that is the widest of several such stretches. But to count as hyperbolic it has to be larger in size than ε₂ in both, and no such range is 0.05 eV wide. Within that stretch it comes nearest at 4.70 eV, where ε is −0.24 + 13i along a, −0.87 + 12i along b and 0.93 + 13i along c."]}, "run_times": {"this_property": ["r²SCAN single point with independent-particle optics (12 atoms, 320 k-points, 160-point k-mesh for the optics, 181 bands, k·p interpolation between the k-points): 2.8 min on 4 vCPUs (Intel Xeon)."]}}